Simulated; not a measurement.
{"formula": "BaPd2GaSn", "space_group": "P4/nmm", "property": "orbital make-up of the electronic states", "method": {"name": "r²SCAN, with Löwdin's projections of the states", "program": "our DFT code", "known_error": "In our tests on 61 crystals, our DFT code and VASP agreed within 0.05 eV on a centre and 1 point on a share nine times in ten, but another choice of orbitals often changes a share by 10 to 60% of itself, and typically moves a centre by 0.1 eV, or by 0.3 for an early metal's d and 0.7 for a metal's p."}, "notes": ["Our DFT code projects the states on free atoms' orbitals, made orthogonal by Löwdin's method, and our own script averages over energy, so counts and shares are approximate.", "A shell's centre is the mean energy of the middle 80% of its filled states, over all its element's atoms, and its marks are the means around their 10% and 90% points. Its count includes its share of the bonds, so a formally empty shell has one too.", "Energies are from the Fermi level, and states are counted down to −12 eV, or −17 for Ba 5p, Ga 4s, Ga 4p, Sn 5s and Sn 5p. A shell may have gaps between its marks, so its centre is a mean and needn't be a level. Weight in a distant band can pull a mark far out, and the centre too.", "Densities of states are of both spins, and are converged to about 5%, except beside narrow peaks and in dips. Those at the Fermi level are averaged over about 0.1 eV, so beside a steep edge they take in its tail.", "The rest of the states lies in shells that aren't named, such as most elements' outer s, or in no orbital, as between the atoms. Most metals' empty p shells aren't projected on, so their neighbours' counts and shares take in part of that weight.", "The empty d shell of Ba is projected on for the shares, and not for the counts.", "The d shell of Ba is wide enough to take in part of the neighbours' states, so its weight at the Fermi level can be too high.", "These states are calculated without spin–orbit coupling, which would split Ba 5p and Sn 5p."], "structure": {"origin_choice": 2, "cell": {"a": 4.685, "c": 10.502}, "sites": [["Ba", "2c", 0.25, 0.25, 0.2553], ["Pd", "2a", 0.75, 0.25, 0], ["Pd", "2c", 0.25, 0.25, 0.607], ["Ga", "2b", 0.75, 0.25, 0.5], ["Sn", "2c", 0.25, 0.25, 0.8744]], "relaxed_in": "r²SCAN", "starting_structure": "a calculated one from the Open Quantum Materials Database"}, "values": {"filled_shells": {"Ba 5p": {"electrons_per_atom": 6.0, "centre_eV": -13.46, "lower_mark_eV": -13.6, "upper_mark_eV": -12.5}, "Pd 4d": {"electrons_per_atom": 9.4, "centre_eV": -3.17, "lower_mark_eV": -4.3, "upper_mark_eV": -2.0}, "Ga 4s": {"electrons_per_atom": 1.4, "centre_eV": -6.14, "lower_mark_eV": -7.9, "upper_mark_eV": -1.6}, "Ga 4p": {"electrons_per_atom": 2.1, "centre_eV": -2.65, "lower_mark_eV": -7.1, "upper_mark_eV": -0.2}, "Sn 5s": {"electrons_per_atom": 1.5, "centre_eV": -7.44, "lower_mark_eV": -8.5, "upper_mark_eV": -2.2}, "Sn 5p": {"electrons_per_atom": 3.0, "centre_eV": -2.57, "lower_mark_eV": -4.7, "upper_mark_eV": -0.3}}, "states_at_the_fermi_level_per_eV_per_atom": 0.61, "mean_states_per_eV_per_atom_in_ranges_from_the_fermi_level": {"−1.5 to 0 eV": 0.47, "−0.3 to 0 eV": 0.56, "0 to 0.3 eV": 0.69, "0 to 1.5 eV": 0.49}, "shares_at_the_fermi_level_percent": {"Ga 4p": 29, "Sn 5p": 23, "Ba 5d": 20, "Pd 4d": 17, "Sn 5s": 2, "Ga 4s": 1, "the rest": 7}, "states_at_the_fermi_level_per_eV_per_atom_of_its_element": {"Ba 5d": 0.62, "Pd 4d": 0.26, "Ga 4s": 0.04, "Ga 4p": 0.89, "Sn 5s": 0.058, "Sn 5p": 0.72}}, "ground_state": {"method": "r²SCAN", "program": "our DFT code", "energy_above_hull_meV_per_atom": 58, "magnetic_order": "none"}, "notes_on_the_results": {"notes": ["Within 1.5 eV of the Fermi level the density of states, per eV and atom and averaged over about 0.1 eV, is highest (0.72) at +0.15 eV. It stays above half of that from −1.13 to +1.38 eV. Within 1.5 eV of the Fermi level it is lowest (0.26) at −1.30 eV."]}, "run_times": {"this_property": ["Our DFT code, r²SCAN single point with density of states, 2 runs (10 atoms, 256 k-points, 1,372-point k-mesh for the density of states): 22 to 23 s each on 16 vCPUs (AMD EPYC).", "Of these, the runs added for the analysis of the shells (methods run: r²SCAN) used 5.9 vCPU-minutes.", "Of these, the runs added for the analysis of the Fermi level (methods run: r²SCAN) used 6.1 vCPU-minutes.", "A calculation may also rest on runs that weren't added for it."]}}